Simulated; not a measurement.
{"formula": "Y2O3", "space_group": "Ia-3", "property": "surface energy and band edges", "of": {"face": "(2 0 1)", "termination": "O, with Y at 0.87 Å, YO2 at 1.04 Å, 2 O at 1.33 Å and O at 1.58 Å beneath it as cut"}, "method": {"name": "r²SCAN on a slab", "program": "our DFT code", "known_error": "In our r²SCAN tests on ten faces, ionisation energies were 0.8 eV too low on average and up to 1.7 (MgO and ZnO), and seven faces' affinities 0.4 eV off on average and up to 1.2; the surface energy is untested."}, "notes": ["The band edges are the crystal's own, and leave out the face's states in the gap.", "The cut isn't flat, but goes round some atoms.", "The cut breaks 17.5 Y–O (2.25 to 2.34 Å) bonds per nm², for the two new faces together.", "The slab is bare and stoichiometric. A learned potential (PET-OMat) chose its cut and starting positions, from which r²SCAN relaxed it, with its middle held. A reconstruction may have been missed.", "The remaining notes are on the crystal's structure and ground state.", "The gap in r²SCAN is typically 20 to 30% too narrow, by our tests."], "caution": "The crystal's structure or ground state is in some doubt; see the notes after the results.", "values": {"surface_energy_J_per_m2": 1.91, "ionisation_energy_eV": 6.07, "electron_affinity_eV": 1.4, "gap_at_face_eV": 2.88, "filled_surface_states_above_valence_top_eV": 1.0, "empty_surface_states_below_conduction_bottom_eV": 0.78, "tensile_surface_stress_averaged_over_directions_N_per_m": -0.6, "outer_atoms_move_out_from_slab_middle_A": {"O": -0.09}}, "measured": ["Measured on Y2O3 (Ia-3): electron affinity 1.84 eV.", "Measured on Y2O3 (cubic, Ia-3): mean surface energy 1.66 J/m² (surface enthalpy)."], "structure": {"cell": {"a": 10.61}, "sites": [["Y", "8a", 0, 0, 0], ["Y", "24d", 0.2825, 0, 0.25], ["O", "48e", 0.0983, 0.1408, 0.6299]], "relaxed_in": "r²SCAN", "starting_structure": "a measured one from the Crystallography Open Database", "slab": {"atoms": 320, "thickness_A": 19.0, "surface_cell": {"a": 10.61, "b": 23.72, "gamma": 90.0}}}, "ground_state": {"method": "r²SCAN", "program": "our DFT code", "energy_above_hull_meV_per_atom": 0, "magnetic_order": "none"}, "notes_on_the_results": {"notes": ["A calculation of the band edges in HSE06 failed.", "The remaining notes are on the crystal's structure and ground state.", "Only estimates put some other structures of this formula higher, so one may still be lower. They rest partly on a stored DFT result in ABINIT's r²SCAN, shifted by a fit to the scale of our DFT code's r²SCAN, and partly on structures that a learned potential relaxed, and DFT didn't."]}, "run_times": {"this_property": ["The learned potential PET-OMat, first guess at the structure, which DFT may not use (40 atoms): 11 s on 4 vCPUs (AMD EPYC).", "The learned potential PET-OMat, screening and relaxations of candidate slabs, 5 runs: from 14 s (at most 128 atoms) to 3.7 min (at most 200 atoms, 5 faces) on 16 vCPUs (AMD EPYC), summing to 12 min.", "Our DFT code, r²SCAN relaxation in a fixed cell, 5 runs (cell with vacuum): from 2.2 min (80 atoms, 4 k-points, 4 steps) to 29 min (240 atoms, 4 k-points, 7 steps) on 16 vCPUs, summing to 79 min.", "Our DFT code, r²SCAN relaxation in a fixed cell (320 atoms, 2 k-points, cell with vacuum, 5 steps): 54 min on 32 vCPUs (Intel Xeon).", "Our DFT code, r²SCAN single point, 9 runs: from 14 s (40 atoms, 22 k-points) to 12 min (240 atoms, 4 k-points, cell with vacuum) on 16 vCPUs, summing to 30 min.", "Our DFT code, r²SCAN single point, 2 runs (40 atoms): 17 s (32 k-points) and 47 s (36 k-points) on 4 vCPUs (AMD EPYC).", "Our DFT code, r²SCAN single point (320 atoms, 2 k-points, cell with vacuum): 12 min on 32 vCPUs (Intel Xeon).", "Our DFT code, r²SCAN single point with band energies, 2 runs (cell with vacuum): 14 min (240 atoms, 4 k-points, bands at 6 k-points) and 21 min (320 atoms, 2 k-points, bands at 9 k-points) on 32 vCPUs (AMD EPYC).", "Our DFT code, r²SCAN single point with band energies, 2 runs (40 atoms, bands at 1 k-point): 15 s (2×2×2 k-mesh) and 19 s (3×3×3 k-mesh) on 4 vCPUs (AMD EPYC).", "Our DFT code, r²SCAN single point with band energies (120 atoms, 9 k-points, bands at 14 k-points, cell with vacuum): 17 min on 16 vCPUs (Intel Xeon).", "Our DFT code, HSE06 single point with band energies (40 atoms, 2×2×2 k-mesh, bands at 1 k-point): 2.1 min on 16 vCPUs (Intel Xeon).", "Our DFT code, HSE06 single point, 2 runs (cell with vacuum): 21 min (160 atoms, 1 k-point) and 38 min (80 atoms, 4 k-points) on 16 vCPUs.", "Our DFT code, HSE06 single point, out of memory (200 atoms, 2 k-points, cell with vacuum): 51 s on 16 vCPUs (AMD EPYC).", "Together these used 107 vCPU-hours.", "These runs were for 3 cuts of its faces together."]}}